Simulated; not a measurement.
{"formula": "Ba2InAlO5", "space_group": "P6_3/mmc", "property": "spin–orbit splittings at the band edges", "method": {"name": "r²SCAN with spin–orbit coupling", "program": "dft", "known_error": "In our tests on 11 semiconductors with no atom heavier than tellurium, r²SCAN's split-off energies were typically 5% under the measured ones (in Carrier and Wei, arXiv:cond-mat/0403409), while its gaps are usually too narrow, and its spin splittings have had only one test against measurement (Sakano et al., arXiv:1205.3005)."}, "notes": ["The bands, and so the gap, were made self-consistent with spin–orbit coupling, with no atom moved.", "The crystal has an inversion, which with time reversal keeps every level twofold, so no band's spins are split.", "The remaining notes are on the crystal's structure and ground state.", "A real form can lie above another if it is made at high pressure or temperature. DFT can also misrank two forms, as r²SCAN puts rutile above anatase, and hcp Co above bcc.", "The gap of an oxide of Zn, Cd, In or tetravalent Sn in r²SCAN is often half the real one."], "values": {"r²SCAN_gap_without_the_coupling_eV": 2.48, "r²SCAN_gap_with_the_coupling_eV": 2.46, "valence_top_at": "Γ", "conduction_bottom_at": "Γ", "valence_spin_splitting_meV": 0, "valence_spin_splitting_coefficient_α_eV_Å": 0, "conduction_spin_splitting_meV": 0, "conduction_spin_splitting_coefficient_α_eV_Å": 0}, "structure": {"cell": {"a": 5.86, "c": 19.765}, "sites": [["Ba", "2a", 0, 0, 0], ["Ba", "2c", "1/3", "2/3", 0.25], ["Ba", "4f", "1/3", "2/3", 0.6057], ["In", "4f", "1/3", "2/3", 0.0667], ["Al", "4e", 0, 0, 0.1631], ["O", "2b", 0, 0, 0.25], ["O", "6g", 0.5, 0, 0], ["O", "12k", 0.1633, 0.3266, 0.1338]], "relaxed_in": "r²SCAN", "starting_structure": "a measured one from the Crystallography Open Database"}, "ground_state": {"method": "r²SCAN", "program": "dft", "energy_above_hull_meV_per_atom": 18, "magnetic_order": "none"}, "notes_on_the_results": {"notes": ["Without the coupling, neither edge is a threefold level that lies clear of the other bands, so no split-off energy is given.", "The remaining notes are on the crystal's structure and ground state.", "The crystal lies 18 meV per atom above another structure of this formula, one built by analogy with a form of Ba₂InGaO₅, in space group Imma."]}, "run_times": {"this_property": ["r²SCAN+SOC single point with band energies (36 atoms, 32 k-points, with a search for the band edges over many further k-points): 32 s on 16 vCPUs (AMD EPYC)."]}}